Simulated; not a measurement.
{"formula": "MgCdTe2", "space_group": "I-42d", "property": "vacancy", "of": {"defect": "Cd vacancy", "charge": 0}, "method": {"name": "r²SCAN+rVV10 supercell, relaxed in a fixed cell", "program": "dft", "known_error": "In 25 pure metals the vacancy's energy was 0.3 eV from the measured one on average and up to 1.1 eV off, and five vacancies other than O's in compounds with a gap were 0.2 to 1.1 eV too low; no alloy or metallic compound was checked, and of magnetic compounds only two oxides, whose O vacancies were 0.3 and 0.9 eV too high."}, "notes": ["It is in a supercell of 64 atoms that repeats every 12.9 Å.", "In the compound the chemical potential of Cd is at most its element's, and wherever it is lower, the vacancy costs less by as much.", "A hybrid might put the form with bonded anions lowest, since a functional without exact exchange favours holes that are spread out. HSE with 34.5% exact exchange and spin–orbit coupling puts the Te–Te pair of CdTe's Cd vacancy 0.52 eV under the tetrahedral form (Kavanagh et al., arXiv:2103.00984).", "Only the neutral defect was calculated, though in a crystal with a gap a charged one may cost less.", "The values leave out spin–orbit coupling.", "The remaining notes are on the crystal's structure and ground state.", "The gap in r²SCAN+rVV10 is typically 20 to 30% too narrow, by our tests.", "With spin–orbit coupling a gap in r²SCAN+rVV10 is usually too narrow, so it needn't be nearer the real one than the gap without."], "structure": {"cell": {"a": 6.471, "c": 12.977}, "sites": [["Mg", "4a", 0, 0, 0], ["Cd", "4b", 0, 0, 0.5], ["Te", "8d", 0.2441, 0.25, 0.125]], "relaxed_in": "r²SCAN+rVV10", "starting_structure": "a calculated one from the Materials Project"}, "values": {"formation_energy_with_its_atom_put_in_its_element_eV": 3.37, "the_same_with_no_atom_moved_eV": 3.51, "element_as": "hcp Cd (space group P6_3/mmc)", "change_of_net_moment_muB": 2.0}, "ground_state": {"method": "r²SCAN+rVV10", "program": "dft", "energy_above_hull_meV_per_atom": 3, "magnetic_order": "none"}, "notes_on_the_results": {"notes": ["Relaxing moves the nearest atoms: 4 Te by 0.23 Å inwards.", "The crystal's gap in r²SCAN+rVV10 is 2.12 eV, and the vacancy leaves 2.0 empty states about 0.1 eV above the valence band.", "A learned potential (PET-OMat) gave DFT its first guess, and found no other low minimum by pushing the atoms around this vacancy. Two further starting structures for DFT had a new bond between two of the vacancy's anions. Those gave no clearly lower form. Also relaxed: the same site from a starting structure with bonded anions, 0.02 eV higher (its largest move is Te's 1.16 Å and its shortest new contact is Te–Te at 2.83 Å); the same site from a starting structure with bonded anions, 0.17 eV higher (its largest move is Te's 0.91 Å and its shortest new contact is Te–Te at 2.82 Å)."]}, "run_times": {"this_property": ["The learned potential PET-OMat, relaxations of a supercell with a vacancy (63 atoms, 1 defect position): 20 s on 16 vCPUs (Intel Xeon).", "r²SCAN+rVV10 relaxation in a fixed cell, 5 runs (4 k-points): from 37 s (63 atoms, 4 steps) to 2.6 min (63 atoms, 16 steps) on 16 vCPUs (AMD EPYC), summing to 6.2 min.", "r²SCAN+rVV10 single point, 11 runs (63 atoms): from 54 s (4 k-points, spin-polarised) to 94 s (16 k-points) on 16 vCPUs (AMD EPYC), summing to 12 min.", "r²SCAN+rVV10 single point, 2 runs (8 atoms): 9 s (32 k-points) and 13 s (128 k-points) on 4 vCPUs (AMD EPYC).", "Together these used 5.0 vCPU-hours.", "Its runs, timed or not, include those on the perfect crystal, but not any shared ones behind its element's energy."]}}